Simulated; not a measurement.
{"step": "CCCHC(CF2)O* → CCCHC(CF)O* + F*", "face": "θ-CuAl₂(101)", "about": "Part of a network of reactions for the thermal atomic layer deposition of CuAl2 on itself. The slab was cut from the crystal at rev-vdW-DF2's lattice (a = 6.044, c = 4.870 Å), and is 6.3 Å thick, with its lowest 42% of atoms held and Al and Cu outermost. In rev-vdW-DF2 its surface energy is 20% above that of the lowest face that was tried, (001), at chemical potentials midway between those of the film's equilibria with its two neighbouring solids. In rev-vdW-DF2's tests of this slab with Cl, CO and an adatom, a finer k-mesh than the energies' moved an energy of adsorption by up to 0.03 eV (2.5%), a wider cell (where the site was the same) by 0.01 eV (1.1%), and more held layers by 0.11 eV (10.4%), where the percentages are of those energies' mean size. By rev-vdW-DF2's static energies this ending would take up more Al even at the film's Al-poor limit, so a lone fragment here binds to a face that would probably be partly covered. The film is taken to be this form of the crystal, though it may grow in another, or be amorphous.", "method": "Plane-wave PAW DFT in our DFT code. rev-vdW-DF2 made the structures and vibrations, from starts that learned potentials proposed, and r²SCAN+rVV10, optB88-vdW and RPBE are single points on those structures. optB88-vdW is close kin to rev-vdW-DF2, so their agreement shows little, and RPBE has no dispersion, so it binds large fragments too weakly. A star marks what is adsorbed. Each fragment is alone in its cell on a clean face, where a film that grows is crowded and rough. Energies are electronic, with no zero-point energy unless they say so. The slab is Al48Cu24, with its lowest 30 atoms held, in a cell of 1.41 nm² by 22.5 Å, with a dipole correction. Its k-mesh is 2×2 shifted for structures and 3×3 shifted for energies, which are extrapolated from a Gaussian smearing of 0.2 eV. Each energy had a search for lower electronic states. rev-vdW-DF2's also tested for a magnet, and the other methods have spin only where it found one. Wavenumbers are with the slab held still, so by the reduced mass the stretch of a bond to one of its atoms is too low, by up to about half where that atom is much the lighter. Reactants and products are each at their lowest found, and apart, from runs that aren't among those timed here. Atoms count as bonded within 1.22 times the sum of their covalent radii plus 0.1 Å, and hollows of different stacking aren't told apart.", "search": "The learned potential PET-MAD began 18 scans and 40 guesses with the bonds half made, and refined the lowest, which it also tried at 24 other places. Another learned potential climbed from 32 copies of the lowest tops. DFT tried 3 of the lowest paths, and a lower one may exist. Moves between sites and conformers are taken to be faster than the step. One calculator jumped between all these structures, which is the likely cause of any warning on its trajectory's energy.", "known_errors": ["Against 15 barriers of small molecules on Ru, Rh, Ir and NiAl, derived from measurements (three are those of functionals that match molecular beams, one of them RPBE), the mean absolute error was 0.41 eV (46% of the mean size) in rev-vdW-DF2, 0.50 (55%) in r²SCAN+rVV10, 0.35 (39%) in optB88-vdW and 0.16 (18%) in RPBE. On average rev-vdW-DF2 put the 7 from the gas 0.56 eV (77%) too low, the 5 splittings on the surface 0.29 eV (31%) too low and the 3 recombinations 0.28 eV (22%) too high. In rev-vdW-DF2, 29 differences between them of over 0.2 eV (0.87 on average) were 58% off, and 86% had the right sign. So rev-vdW-DF2 missed our pass mark (0.2 eV and 25%, with differences under 50% off and 85% right in sign). RPBE met it. Trends between faces are barely tested. No measured case had a halogen, a precursor or a large ligand, or was on Mo or a silicide.", "A random 162 steps were searched again on PET-MAD alone, about three times as hard and from another seed. In rev-vdW-DF2 its top was over 0.1 eV lower (about 14% of a typical barrier) in 24, and that much higher in 11. Only 10 of the lower ones were converged saddles that lead to the products, and those were at most 0.5 eV lower.", "As a test of the program alone, VASP made r²SCAN+rVV10 single points on the same structures for 1099 steps of smaller fragments without spin. Its barriers differed from our DFT code's by a mean 0.004 eV (0.6% of their mean size), and by at most 0.03."], "outcome": "The top is a saddle that was converged on DFT's forces, with a negative curvature along its mode. DFT relaxations from its two sides gave the structures before and after it. Those could stop at 0.05 eV/Å, so either may be a shelf and no true minimum.", "top_above_the_reactants_eV": {"rev-vdW-DF2": 0.48, "r²SCAN+rVV10": 0.33, "optB88-vdW": 0.47, "RPBE": 0.8, "range": "0.47 eV, 90% of their mean size (0.15 eV without RPBE)"}, "reaction_energy_eV": {"rev-vdW-DF2": -1.53, "r²SCAN+rVV10": -1.96, "optB88-vdW": -1.62, "RPBE": -1.38, "range": "0.58 eV, 36% of their mean size (0.43 eV without RPBE)", "signs": "agree"}, "rates": {"about": "By transition-state theory, at kT/h over the highest in free energy of the top and the two sides, with no tunnelling, diffusion or count of equivalent paths. Where two fragments meet, a constant is per site, and is to be multiplied by both coverages. The adsorbate's atoms vibrate harmonically on a rigid slab, with imaginary modes and those under 50 cm⁻¹ raised to that, which understates the entropy of what is loosely bound.", "°C": [200, 300, 400], "forward": {"rev-vdW-DF2_zero_point_change_to_the_top_eV": -0.08, "rev-vdW-DF2_prefactor_over_the_top_at_300_°C_per_s": "8.9e+11", "log10_rate_constant_per_s": {"rev-vdW-DF2": [7.6, 8.4, 9.0], "r²SCAN+rVV10": [9.3, 9.8, 10.1], "optB88-vdW": [7.8, 8.6, 9.1], "RPBE": [4.2, 5.6, 6.6], "range": [5.1, 4.2, 3.5], "range_without_RPBE": [1.7, 1.4, 1.1]}}, "backward": {"rev-vdW-DF2_zero_point_change_to_the_top_eV": -0.02, "rev-vdW-DF2_prefactor_over_the_top_at_300_°C_per_s": "4.1e+11", "log10_rate_constant_per_s": {"rev-vdW-DF2": [-9.6, -5.9, -3.3], "r²SCAN+rVV10": [-12.6, -8.4, -5.4], "optB88-vdW": [-10.3, -6.5, -3.9], "RPBE": [-11.4, -7.4, -4.6], "range": [3.0, 2.5, 2.1], "range_without_RPBE": [3.0, 2.5, 2.1]}}}, "in_rev-vdW-DF2": {"apart": {"CCCHC(CF2)O*": "C to 3 Al; C to 1 Al and 1 Cu; C to 1 Cu; O to 2 Al", "CCCHC(CF)O*": "C to 2 Al and 1 Cu; C to 1 Al; O to 2 Al; C to 1 Al and 1 Cu", "F*": "F to 1 Al"}, "along_the_path": {"before": {"eV_against_the_top_on_the_structures_mesh": 0.0, "parting_C7–F9_Å": 1.59, "bonded": "C to 3 Al; C to 1 Al and 1 Cu; C to 1 Cu (×2); O to 1 Al; C to 1 Al; F to 1 Al"}, "top": {"eV_against_the_top_on_the_structures_mesh": 0.0, "parting_C7–F9_Å": 1.73, "bonded": "C to 3 Al; C to 1 Al and 1 Cu; C to 1 Cu (×2); O to 1 Al; C to 1 Al; F to 1 Al"}, "after": {"eV_against_the_top_on_the_structures_mesh": -1.61, "parting_C7–F9_Å": 2.86, "bonded": "C to 3 Al; C to 1 Al and 1 Cu (×2); C to 1 Cu (×2); O to 1 Al; F to 2 Al"}}, "at_the_top": {"bonds_to_the_slab_Å": {"C1–Al(s)": [2.01, 2.01, 2.12], "C2–Al(s)": [2.01], "C2–Cu(s)": [2.25], "C3–Cu(s)": [2.12], "C5–Cu(s)": [2.21], "O6–Al(s)": [1.85], "C7–Al(s)": [2.07], "F9–Al(s)": [1.86]}, "own_bonds_Å": {"C1–C2": 1.43, "C2–C3": 1.44, "C3–H4": 1.1, "C3–C5": 1.43, "C5–O6": 1.35, "C5–C7": 1.51, "C7–F8": 1.34, "C7–F9": 1.73}, "bader_charge_e": -4.2, "bader_charges_e": {"C1": -1.76, "C2": -0.64, "C3": -0.09, "H4": 0.05, "C5": 0.52, "O6": -1.27, "C7": 0.35, "F8": -0.63, "F9": -0.73}, "work_function_eV": {"clean": 4.6, "with_it": 4.71}, "d_band_centre_of_the_bonded_atoms_when_clean_eV": -3.3, "largest_move_of_a_slab_atom_Å": 0.52, "wavenumbers_cm-1": "139i 110 149 190 222 255 262 301 328 378 400 442 475 517 527 573 627 668 851 874 1060 1088 1120 1188 1272 1343 2979", "structure_Å": "C1 0.00 0.00 0.14; C2 1.26 0.38 0.71; C3 2.13 -0.52 1.40; H4 1.77 -1.51 1.73; C5 3.54 -0.33 1.51; O6 4.38 -1.38 1.72; C7 4.32 0.94 1.36; F8 5.08 1.18 2.44; F9 3.17 2.22 1.53; Al(s) 0.74 -0.11 -1.84; Al(s) -1.24 1.51 -0.34; Al(s) -1.03 -1.71 -0.03; Cu(s) 2.87 -0.51 -0.58; Al(s) 1.87 2.23 0.19; Al(s) 4.65 -2.26 0.12; Al(s) 5.01 1.37 -0.55"}}, "run_times": ["a search for a fragment's poses with the learned potential PET-MAD (81 atoms): 998 s on 16 vCPUs (Intel Xeon).", "a search for a step's saddles with the learned potential PET-MAD (81 atoms): 911 s on 16 vCPUs (AMD EPYC).", "rev-vdW-DF2 search for a saddle and its ends in our DFT code, with the learned potential PET-MAD choosing the steps, 2 runs (81 atoms): 346 to 587 s each on 16 vCPUs (AMD EPYC).", "rev-vdW-DF2 relaxation of a slab in our DFT code (72 atoms): 53 s on 16 vCPUs (Intel Xeon).", "rev-vdW-DF2 single point on a slab in our DFT code, with a search for lower electronic states, 3 runs (72 to 81 atoms): 18 to 276 s each on 16 vCPUs (AMD EPYC, Intel Xeon).", "r²SCAN+rVV10 single point on a slab in our DFT code, with a search for lower electronic states, 2 runs (72 to 81 atoms): 152 to 202 s each on 16 vCPUs (Intel Xeon).", "optB88-vdW single point on a slab in our DFT code, with a search for lower electronic states, 2 runs (72 to 81 atoms): 28 to 34 s each on 16 vCPUs (AMD EPYC).", "RPBE single point on a slab in our DFT code, with a search for lower electronic states, 2 runs (72 to 81 atoms): 21 to 79 s each on 16 vCPUs (AMD EPYC, Intel Xeon).", "searches for saddles and their ends with a learned potential, and not DFT (81 atoms): 40 s on one shared H100.", "rev-vdW-DF2 force constants of an adsorbate by finite differences in our DFT code, 2 runs (81 atoms): 466 to 978 s each on 16 vCPUs (AMD EPYC, Intel Xeon)."]}